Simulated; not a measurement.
{"formula": "GdNiSi2", "space_group": "Cmcm", "property": "altermagnetism and spin splitting", "method": {"name": "r²SCAN", "program": "dft", "known_error": "Its classing of a given order agreed with a second analysis for all 137 antiferromagnets in our tests, so it is as sure as the calculated order and structure."}, "notes": ["The remaining notes are on the crystal's structure and ground state.", "r²SCAN can choose the wrong magnetic order in a metal."], "values": {"is_altermagnet": false, "largest_spin_moment_within_a_sphere_μB": 7.08}, "structure": {"cell": {"a": 4.035, "b": 16.329, "c": 3.978}, "sites": [["Gd", "4c", 0, 0.1064, 0.25], ["Ni", "4c", 0, 0.3208, 0.25], ["Si", "4c", 0, 0.4594, 0.25], ["Si", "4c", 0, 0.7502, 0.25]], "relaxed_in": "r²SCAN", "starting_structure": "a calculated one from the Materials Project"}, "ground_state": {"method": "r²SCAN", "program": "dft", "energy_above_hull_meV_per_atom": 0, "magnetic_order": "antiferromagnetic"}, "notes_on_the_results": {"notes": ["In the calculated order, spins are parallel out to 3.98 Å, and opposed in all of the Gd–Gd pairs at 4.00 Å and in none at 4.04 Å. The real crystal's pattern can be another.", "It isn't an altermagnet, since an inversion takes one spin's atoms to the other's, which makes the two spins' bands the same at every k-point. None of the orders that were searched is one."]}}